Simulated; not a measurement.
{"formula": "Mg14ZnCoO16", "space_group": "Pmmm", "property": "band gap", "method": {"name": "HSE06, without phonons or spin–orbit coupling", "program": "dft", "known_error": "In our tests on 44 magnetic insulators of 3d metals, HSE06 missed the measured gap, mostly an edge of absorption, by 0.7 eV on average, and was usually too wide."}, "notes": ["Excitations within a partly filled d shell can absorb light far below this gap.", "The remaining notes are on the crystal's structure and ground state.", "r²SCAN+U can choose the wrong magnetic order, or give one to a crystal that really has none."], "structure": {"cell": {"a": 4.212, "b": 8.425, "c": 8.428}, "sites": [["Mg", "1a", 0, 0, 0], ["Mg", "1e", 0, 0.5, 0], ["Mg", "2o", 0.5, 0.25, 0], ["Mg", "2p", 0.5, 0.25, 0.5], ["Mg", "2s", 0.5, 0, 0.2502], ["Mg", "2t", 0.5, 0.5, 0.2503], ["Mg", "4u", 0, 0.2501, 0.2502], ["Zn", "1c", 0, 0, 0.5], ["Co", "1g", 0, 0.5, 0.5], ["O", "1b", 0.5, 0, 0], ["O", "1d", 0.5, 0, 0.5], ["O", "1f", 0.5, 0.5, 0], ["O", "1h", 0.5, 0.5, 0.5], ["O", "2m", 0, 0.25, 0], ["O", "2n", 0, 0.2499, 0.5], ["O", "2q", 0, 0, 0.2467], ["O", "2r", 0, 0.5, 0.2467], ["O", "4v", 0.5, 0.25, 0.2508]], "relaxed_in": "r²SCAN+U (U = 2.3 eV on Co)", "starting_structure": "a calculated one from the Materials Project"}, "values": {"band_gap_eV": 4.57, "gap_type": null, "least_direct_gap_eV": null, "sizes_of_the_largest_moments_within_atomic_spheres_μB": {"Co": 2.6}}, "ground_state": {"method": "r²SCAN+U", "program": "dft", "energy_above_hull_meV_per_atom": 6, "band_gap_eV": 3.29, "magnetic_order": "antiferromagnetic"}, "notes_on_the_results": {"notes": ["Whether the gap is direct is left open, since the calculated cell, of 64 atoms, is nearly 32 copies of a smaller one, whose bands it folds together."]}, "run_times": {"this_property": ["HSE06 single point with band energies (64 atoms, 12 k-points, bands at 6 k-points, spin-polarised): 2.0 min on 32 vCPUs (AMD EPYC)."]}}